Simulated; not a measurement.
{"reaction": "PdCl → Pd + Cl", "what": "Loss of Cl from palladium monochloride as a radical, in the gas", "about": "Each species is calculated as one uncharged molecule in vacuum, in its lowest form found, whatever its form in a real solid, liquid or vapour. Molecules are chosen to fill series, and some have never been made.", "series": ["Loss of Cl from MCl as a radical, in the gas", "Loss of X from PdX as a radical, in the gas"], "method": {"program": "The DFT code, in Gaussian basis sets, with all electrons and scalar relativity (X2C).", "structures": "Shapes, conformers and spins were searched with the learned potential OrbMol-v2. The lowest few of each spin were then relaxed in PBE0-D3(BJ), which also gave the harmonic vibrations. That used x2c-TZVPPall on C and H, and the energies' basis on other atoms.", "energies": "Single points on those structures, each with a search for lower electronic states, in x2c-TZVPPall (quadruple zeta from K on) with added diffuse functions, and with no counterpoise correction. Open shells are unrestricted, and so is a singlet where that lowers it. Each species has the spin that is lowest in ωB97M-V, which is the main method. ωB97M(2) is a double hybrid. Its second-order term can fail badly for a partly filled d shell, above all in the first row.", "CCSD(T)": "On restricted Hartree–Fock orbitals, in x2c-TZVPPall, plus MP2's change on going to x2c-QZVPPall with added diffuse functions. Hf to Hg instead have cc-pwCVTZ-PP and cc-pwCVQZ-PP, with core potentials. The valence is correlated, with any shells just under it, and the rest is frozen. It isn't extrapolated to a complete basis.", "thermal_terms": "An ideal gas at 1 bar, of rigid rotors with PBE0-D3(BJ)'s unscaled harmonic vibrations. The entropy of modes under about 100 cm⁻¹ is damped by Grimme's formula. Only one conformer counts, so entropies and free energies of floppy molecules are rough. All the methods share these terms, and the spin–orbit shift.", "charges_and_bond_orders": "Intrinsic charges and spin populations come from the DFT code's own form of intrinsic atomic orbitals, and bond orders are Wiberg–Mayer indices in similar orbitals.", "spin_orbit_coupling": "Its shift is that of self-consistent two-component PBE0, in a triple-zeta basis with spin–orbit core potentials on heavy atoms. A light degenerate radical has its first-order lowering instead, and a free F, Cl or Br atom has its hydride's shift plus that lowering (an atom's from the DFT code's built-in PBE atom)."}, "check_against_measurements": "This reaction counts as unchecked, as the check had too few cases like it. On 30 measured transition metals' bond enthalpies (nearly all to F, Cl or methyl, and none of them to Zr or Hf), ωB97M-V is off by a mean of 18 kJ/mol (4.8%), and passes the marks that were set beforehand.", "check_of_the_search": "Of 139 random reactions that were searched again, with 2.5 times the effort and other random starts, 0 of 263 species and 2 of 32 saddles came out over 4 kJ/mol lower. The largest fall in a barrier was 41 kJ/mol (13%). The reaction enthalpies moved by a mean of 0.1 kJ/mol (0.04%). That leaves out 1 whose repeat hadn't ended.", "products_less_reactants": {"enthalpy_at_298_K_kJ_per_mol": {"ωB97M-V": 273.1, "PBE0-D3(BJ)": 290.0, "r²SCAN-D4": 314.3, "ωB97M(2)": 274.2, "CCSD(T)": 274.8}, "agreement": "The 5 values agree on its sign. They span 41 kJ/mol, or 15% of ωB97M-V's.", "its_parts_kJ_per_mol": {"ωB97M-V electronic energy": 271.2, "spin–orbit shift": 1.2, "PBE0-D3(BJ) zero-point energy": -2.2, "heating to 298 K": 2.9}, "PBE0-D3(BJ)_entropy_at_298_K_J_per_mol_K": 81, "ωB97M-V_Gibbs_energy_at_1_bar_kJ_per_mol": {"298 K": 249, "500 K": 232, "700 K": 215}, "D3(BJ)_dispersion's_part_of_PBE0's_value_kJ_per_mol": 3.5}, "the_broken_bond_in_PBE0-D3(BJ)": {"ligand": "Cl", "distances_Å": {"Pd–Cl": 2.232}, "bond_order": 0.77, "relaxed_force_constant_N_per_m": 203, "ligand's_intrinsic_charge_e": -0.51, "ligand's_Bader_charge_e": -0.5, "electronic_energy_to_part_the_unrelaxed_fragments_kJ_per_mol": 289, "their_relaxation_afterwards_kJ_per_mol": {"the rest": 0, "the ligand": 0}}, "ceilings_on_the_rate": {"method": "A rough ceiling, as no path was searched: the equilibrium constant, times the rate at which the two products would rejoin if every collision of hard spheres 5 Å across did so, and at most kT/h. A barrier to rejoining, a change of spin or the need to line up makes the real rate lower, perhaps by powers of ten. It's the forward rate alone, in the high-pressure limit, so a small molecule at a reactor's pressure can be far slower, and a surface far faster. The rates aren't checked against measurements, and an error of 10 kJ/mol changes one 8-fold at 300 °C. The methods share their entropies, whose error can be tenfold too, and isn't in the spread.", "200 °C": {"log10_of_the_rate_per_s": {"ωB97M-V": -16.0, "PBE0-D3(BJ)": -17.9, "r²SCAN-D4": -20.6, "ωB97M(2)": -16.1, "CCSD(T)": -16.2}, "spread_across_methods_in_powers_of_ten": 4.6, "in_ωB97M-V": {"set_by": "the products' parting", "ΔH_kJ_per_mol": 274, "log10_of_the_prefactor_of_exp(−ΔH/RT)_per_s": 14.3}}, "300 °C": {"log10_of_the_rate_per_s": {"ωB97M-V": -10.8, "PBE0-D3(BJ)": -12.3, "r²SCAN-D4": -14.5, "ωB97M(2)": -10.9, "CCSD(T)": -10.9}, "spread_across_methods_in_powers_of_ten": 3.8, "in_ωB97M-V": {"set_by": "the products' parting", "ΔH_kJ_per_mol": 275, "log10_of_the_prefactor_of_exp(−ΔH/RT)_per_s": 14.3}}, "400 °C": {"log10_of_the_rate_per_s": {"ωB97M-V": -7.1, "PBE0-D3(BJ)": -8.4, "r²SCAN-D4": -10.3, "ωB97M(2)": -7.1, "CCSD(T)": -7.2}, "spread_across_methods_in_powers_of_ten": 3.2, "in_ωB97M-V": {"set_by": "the products' parting", "ΔH_kJ_per_mol": 276, "log10_of_the_prefactor_of_exp(−ΔH/RT)_per_s": 14.3}}}, "species": [{"species": "PdCl", "name": "palladium monochloride", "formula": "ClPd", "spin": "doublet", "⟨S²⟩_in_ωB97M-V": 0.751, "spins_tried": ["doublet", "quartet"], "starts_relaxed": {"by the learned potential": 14, "by DFT, until clearly higher": 2}, "in_PBE0-D3(BJ)": {"bonds_to_the_centre": [{"ligand": "Cl", "count": 1, "distances_Å": {"Pd–Cl": 2.232}, "bond_order": 0.77, "relaxed_force_constant_N_per_m": 203, "ligand's_intrinsic_charge_e": -0.51}], "centre's_charge_e": {"intrinsic": 0.51, "Bader": 0.5}, "centre's_intrinsic_spin_population": 0.85, "dipole_moment_D": 4.81, "highest_filled_level_eV": -7.28, "orbital_gap_eV": 3.23, "zero_point_energy_kJ_per_mol": 2.2, "entropy_at_298_K_J_per_mol_K": 251, "strongest_harmonic_infrared_bands_[cm⁻¹,km/mol]": [[360, 22]], "atoms_Å": "Pd 0.000 0.000 0.000; Cl -1.843 0.594 1.110"}}, {"species": "Pd", "name": "palladium atom", "formula": "Pd", "spin": "singlet", "spins_tried": ["singlet", "triplet"], "in_PBE0-D3(BJ)": {"dipole_moment_D": 0.0, "highest_filled_level_eV": -5.4, "orbital_gap_eV": 3.21, "zero_point_energy_kJ_per_mol": 0.0, "entropy_at_298_K_J_per_mol_K": 167, "atoms_Å": "Pd 0.000 0.000 0.000"}}, {"species": "Cl", "name": "chlorine atom", "formula": "Cl", "smiles": "[Cl]", "spin": "doublet", "⟨S²⟩_in_ωB97M-V": 0.752}], "run_times": ["search over shapes, conformers and spins, with the learned potential OrbMol-v2 (2 atoms): 21 s on 4 vCPUs (AMD EPYC).", "PBE0-D3(BJ) relaxations and vibrations, in the DFT code, 3 runs (1 to 2 atoms): 5 to 112 s each on 4 vCPUs (AMD EPYC, Intel Xeon).", "single points in four functionals, with PBE0's charges and bond orders, in the DFT code, 3 runs (1 to 2 atoms): 7 to 109 s each on 4 vCPUs (AMD EPYC, Intel Xeon).", "PBE0 single points without and with spin–orbit coupling, in the DFT code, 3 runs (1 to 2 atoms): 3 to 30 s each on 4 vCPUs (AMD EPYC).", "CCSD(T) in a triple-zeta basis, and MP2 in a quadruple-zeta one, in the DFT code, 3 runs (1 to 2 atoms): 4 to 47 s each on 4 vCPUs (AMD EPYC).", "PBE0-D3(BJ) single points of the two unrelaxed fragments, in the DFT code (1 atoms): 17 s on 4 vCPUs (AMD EPYC)."]}